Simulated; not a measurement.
{"formula": "BeH2", "space_group": "Ibam", "property": "large polarons", "method": {"name": "r²SCAN, by Fröhlich's model and Feynman's solution of it, from the band masses, the Born charges and the vibrations at Γ", "program": "our DFT code", "known_error": "In our tests on six simple semiconductors and halides, the electrons' coupling lay within 20% of the value that follows from measurements in five (listed by Devreese, arXiv:cond-mat/0004497) and was half of it in CuCl (whose measured phonon we took from memory), and holes, edges of d or f bands and compounds of Pb, Bi or Po weren't tested."}, "notes": ["Masses are in electron masses, at the polar phonons' energy from each band edge, and α is the Fröhlich coupling. The model leaves out short-range forces, which can trap a carrier whatever its α.", "Here k is in the reciprocal vectors of the cell that is given.", "The remaining notes are on the crystal's structure and ground state.", "The gap in r²SCAN is typically 20 to 30% too narrow, by our tests."], "caution": "The crystal's structure or ground state is in some doubt; see the notes after the results.", "structure": {"cell": {"a": 4.102, "b": 8.953, "c": 7.635}, "sites": [["Be", "4a", 0, 0, 0.25], ["Be", "8j", 0.1225, 0.1681, 0], ["H", "8j", 0.2228, 0.8109, 0], ["H", "16k", 0.2252, 0.0883, 0.1518]], "relaxed_in": "r²SCAN", "starting_structure": "a measured one from the Crystallography Open Database"}, "values": {"electron_frohlich_coupling": 0.76, "electron_polaron_binding_meV": 122, "electron_polaron_mass_m_e": 0.67, "hole_frohlich_coupling": null, "hole_polaron_binding_meV": null, "hole_polaron_mass_m_e": null, "mean_longitudinal_polar_phonon_meV": 160}, "ground_state": {"method": "r²SCAN", "program": "our DFT code", "energy_above_hull_meV_per_atom": 0, "magnetic_order": "none"}, "notes_on_the_results": {"notes": ["ε∞ is 3.13 and ε₀ is 4.43, and 1/ε∞ − 1/ε₀, as a mean over directions, is 0.0932. The longitudinal polar modes that screen most lie between 97 and 258 meV.", "Electrons, at the zone-boundary point k = (0, 1, 0): the conductivity mass is 0.57, and α uses ⟨√m⟩² = 0.70. Summed over the polar modes, α is 0.76, and with a mean phonon of 159 meV the length √(ħ/2mω) is 5.9 Å. That is only a few atomic spacings, so the model's values are rough. The polaron is bound by 122 meV, and its mass is 0.67. With the band's anisotropy, the coupling adds to the polaron's mass, to first order, as α = 0.94 would in a round band. By direction and band, the masses run from about 0.25 to 1.5 or more, so one mass stands for them only roughly.", "Holes, at the zone-boundary point k = (0, 1, 0): the conductivity mass is 1.5, and α uses ⟨√m⟩² = 1.7. Summed over the polar modes, α is 1.17, and with a mean phonon of 160 meV the length √(ħ/2mω) is 3.7 Å. That is only a few atomic spacings, so the model's values are rough. The polaron is bound by 191 meV, and its mass is 1.9. With the band's anisotropy, the coupling adds to the polaron's mass, to first order, as α = 1.39 would in a round band. By direction and band, the masses run from about 1.1 to 5.8 or more, so one mass stands for them only roughly. Many carriers would lie further from the edge than the band was followed, so the conductivity mass and the polaron's mass are rough. None of these numbers for the holes counts as a value, since in some directions their band turns back short of the energy at which its mass is fitted, so that the fitted masses jump from one direction to the next, and since in r²SCAN another valley at a point near k = (0, 0, 0.46), or a flat stretch of the band, lies within 0.05 eV of their edge, and the model leaves that out.", "Each band within 0.12 eV of an edge is calculated out to 0.4 Å⁻¹ from it, and interpolated smoothly between the calculated directions. The conductivity mass is from the carriers' mean squared speed in those bands, by Boltzmann's weights. Their kT is set to two fifths of the phonons' energy, so that a parabolic band's current would be carried at that energy.", "For the coupling and the range of masses, a band is taken as a parabola in each direction, which understates α and the polaron's mass where it flattens further out. Where it doesn't reach the phonons' energy, the parabola is fitted where it comes nearest to that, and is rough. In the coupling, a split-off band counts by its Boltzmann factor at 300 K, or is left out if it's over 0.04 eV away and flat in some direction. A polaron's mass is the conductivity mass times the factor that Feynman's whole solution gives for the ellipsoid that best fits its band.", "The remaining notes are on the crystal's structure and ground state.", "Only estimates put some other structures of this formula higher, so one may still be lower. They rest partly on a stored DFT result in ABINIT's r²SCAN, shifted by a fit to the scale of our DFT code's r²SCAN, and partly on a structure that a learned potential relaxed, and DFT didn't."]}, "run_times": {"this_property": ["Our DFT code, r²SCAN DFPT Γ-point phonons, permittivity and Born charges with their ground state (18 atoms, 81 k-points, further k-points of its own for the field's response): 14 s on 16 vCPUs (Intel Xeon).", "Our DFT code, r²SCAN single point with band energies, 5 runs (18 atoms, 81 k-points): from 4 s (bands at 6 k-points) to 7 s (bands at 56 k-points) on 4 vCPUs (AMD EPYC), summing to 27 s.", "Together these used 5.5 vCPU-minutes."]}}